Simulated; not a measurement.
{"formula": "Sc2OsZn", "space_group": "P4/mmm", "property": "plasma frequency and Fermi velocity", "method": {"name": "r²SCAN", "program": "The DFT code and BoltzTraP2 26.3.1", "known_error": "In our tests on 28 metals, its plasma frequencies missed the measured ones by 13% in the median and were mostly too high, most of all in the magnets Fe and FeSn, at 1.7 and 2.6 times the measured."}, "notes": ["BoltzTraP2 interpolated the bands from 256 irreducible k-points. The sums over the Fermi surface are at 300 K, without spin–orbit coupling. The plasma frequency is Drude's, unscreened. All electrons are taken to have one mean free path λ, which isn't calculated. Correlations that make electrons heavier are left out."], "caution": "The crystal's structure or ground state is in some doubt; see the notes after the results.", "values": {"plasma_frequency_eV": 4.75, "rms_fermi_velocity_1e5_m_per_s": 5.44, "resistivity_times_mean_free_path_1e-16_ohm_m2": 12.4, "lowest_plasma_frequency_eV": 4.43, "highest_plasma_frequency_eV": 5.31, "resistivity_times_mean_free_path_along_best_axis_1e-16_ohm_m2": 10.1, "resistivity_times_mean_free_path_along_worst_axis_1e-16_ohm_m2": 13.9}, "structure": {"cell": {"a": 3.272, "c": 6.563}, "sites": [["Sc", "2g", 0, 0, 0.2315], ["Os", "1c", 0.5, 0.5, 0], ["Zn", "1d", 0.5, 0.5, 0.5]], "relaxed_in": "r²SCAN", "starting_structure": "a calculated one from the Open Quantum Materials Database"}, "ground_state": {"method": "r²SCAN", "program": "dft", "energy_above_hull_meV_per_atom": 0, "magnetic_order": "none"}, "notes_on_the_results": {"notes": ["The plasma frequency is 4.43 eV in the ab plane and 5.31 along c, with a root mean square of 4.75. On their own k-mesh, these sums have 0.51 states per eV and atom at the Fermi level.", "The resistivity times λ is 13.9 × 10⁻¹⁶ Ω m² in the ab plane and 10.1 along c, with a harmonic mean of 12.4.", "The remaining notes are on the crystal's structure and ground state.", "Learned potentials relaxed some other structures of this formula and put them higher, and DFT didn't calculate them, so one may still be lower."]}, "run_times": {"this_property": ["r²SCAN single point with band energies, 3 runs (4 atoms, 576 k-points): from 8 s (bands at 108 k-points) to 14 s (bands at 320 k-points) on 4 vCPUs (Intel Xeon), summing to 35 s.", "BoltzTraP2, band interpolation and Boltzmann transport, 2 runs (4 atoms, 3 bands): 6 s (108 irreducible k-points) and 8 s (256 irreducible k-points) on 4 vCPUs (AMD EPYC).", "Together these used 3.3 vCPU-minutes."]}}